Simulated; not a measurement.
{"formula": "Cu4Ag3", "space_group": "I4/mmm", "property": "orbital make-up of the electronic states", "method": {"name": "r²SCAN, with Löwdin's projections of the states", "program": "our DFT code", "known_error": "In our tests on 61 crystals, our DFT code and VASP agreed within 0.05 eV on a centre and 1 point on a share nine times in ten, but another choice of orbitals often changes a share by 10 to 60% of itself, and typically moves a centre by 0.1 eV, or by 0.3 for an early metal's d and 0.7 for a metal's p."}, "notes": ["Our DFT code projects the states on free atoms' orbitals, made orthogonal by Löwdin's method, and our own script averages over energy, so counts and shares are approximate.", "A shell's centre is the mean energy of the middle 80% of its filled states, over all its element's atoms, and its marks are the means around their 10% and 90% points. Its count includes its share of the bonds, so a formally empty shell has one too.", "Energies are from the Fermi level, and states are counted down to −12 eV. A shell may have gaps between its marks, so its centre is a mean and needn't be a level. Weight in a distant band can pull a mark far out, and the centre too.", "Densities of states are of both spins, and are converged to about 5%, except beside narrow peaks and in dips. Those at the Fermi level are averaged over about 0.1 eV, so beside a steep edge they take in its tail."], "caution": "Some of these results are doubtful; see the notes after them.", "structure": {"cell": {"a": 2.848, "c": 24.095}, "sites": [["Cu", "4e", 0, 0, 0.1618], ["Cu", "4e", 0, 0, 0.2795], ["Ag", "2a", 0, 0, 0], ["Ag", "4e", 0, 0, 0.4124]], "relaxed_in": "r²SCAN", "starting_structure": "a calculated one from the Open Quantum Materials Database"}, "values": {"filled_shells": {"Cu 3d": {"electrons_per_atom": 9.8, "centre_eV": -2.87, "lower_mark_eV": -4.5, "upper_mark_eV": -1.8}, "Ag 4d": {"electrons_per_atom": 9.9, "centre_eV": -4.93, "lower_mark_eV": -6.3, "upper_mark_eV": -3.4}}, "states_at_the_fermi_level_per_eV_per_atom": 0.29, "mean_states_per_eV_per_atom_in_ranges_from_the_fermi_level": {"−1.5 to 0 eV": 0.3, "−0.3 to 0 eV": 0.28, "0 to 0.3 eV": 0.28, "0 to 1.5 eV": 0.26}, "shares_at_the_fermi_level_percent": {"Cu 3d": 19, "Ag 4d": 6, "the rest": 75}, "states_at_the_fermi_level_per_eV_per_atom_of_its_element": {"Cu 3d": 0.095, "Ag 4d": 0.044}}, "ground_state": {"method": "r²SCAN", "program": "our DFT code", "energy_above_hull_meV_per_atom": 57, "magnetic_order": "none"}, "notes_on_the_results": {"notes": ["Within 1.5 eV of the Fermi level the density of states, per eV and atom and averaged over about 0.1 eV, is highest (0.52) at the lower end of that range. Within 1.5 eV of the Fermi level it is lowest (0.23) at the upper end of that range.", "The rest of the states lies in shells that aren't named, such as most elements' outer s, or in no orbital, as between the atoms. At the Fermi level it is so large that the named shells are a poor description. Most metals' empty p shells aren't projected on, so their neighbours' counts and shares take in part of that weight.", "The remaining notes are on the crystal's structure and ground state.", "The crystal's relaxation began in space group Immm with 7 atoms in the primitive cell, and ended within 0.03 Å of the higher symmetry of space group I4/mmm."]}, "run_times": {"this_property": ["Our DFT code, r²SCAN single point with density of states (7 atoms, 13×13×13 k-mesh, 23×23×23 k-mesh for the density of states): 20 s on 16 vCPUs (AMD EPYC)."]}}